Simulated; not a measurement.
{"formula": "Mn2Al3", "space_group": "P4_132", "property": "vacancy", "of": {"defect": "Al vacancy", "charge": 0}, "method": {"name": "r²SCAN supercell, relaxed in a fixed cell", "program": "dft", "known_error": "In 25 pure metals the vacancy's energy was 0.3 eV from the measured one on average and up to 1.1 eV off; no alloy or metallic compound was checked, and of magnetic compounds only two oxides, whose O vacancies were 0.3 and 0.9 eV too high."}, "notes": ["It is in an antiferromagnetic supercell of 80 atoms that repeats every 11.3 Å.", "In the compound the chemical potential of Al is at most its element's, and wherever it is lower, the vacancy costs less by as much.", "The remaining notes are on the crystal's structure and ground state.", "r²SCAN can give a metal moments that are too large, or that the real one lacks, and can choose the wrong order."], "caution": "The crystal's structure or ground state is in some doubt; see the notes after the results.", "structure": {"cell": {"a": 6.538}, "sites": [["Mn", "8c", 0.0638, 0.0638, 0.0638], ["Al", "12d", 0.125, 0.2011, 0.4511]], "relaxed_in": "r²SCAN", "starting_structure": "a calculated one from the Materials Project"}, "values": {"formation_energy_with_its_atom_put_in_its_element_eV": 1.32, "the_same_with_no_atom_moved_eV": 1.48, "element_as": "fcc Al (space group Fm-3m)", "change_of_net_moment_muB": 0.0}, "ground_state": {"method": "r²SCAN", "program": "dft", "energy_above_hull_meV_per_atom": 92, "magnetic_order": "antiferromagnetic"}, "notes_on_the_results": {"notes": ["A magnetic order or a slight distortion makes its Al atoms unlike, and this is the cheapest that was calculated.", "Relaxing moves the nearest atoms: 6 Mn by 0.02 Å outwards on average; 6 Al by 0.10 Å inwards on average.", "A learned potential (PET-OMat) gave DFT its first guesses, and found no other low minimum by pushing the atoms around this vacancy. Also relaxed: another Al, 0.19 eV higher (its largest move is Al's 0.16 Å); a third Al, 0.22 eV higher (its largest move is Al's 0.14 Å); a fourth Al, 0.27 eV higher (its largest move is Al's 0.15 Å). That comparison is only on the relaxation's coarser k-points.", "The remaining notes are on the crystal's structure and ground state.", "In its magnetic order, a distortion strains the crystal by up to 0.9% and shifts atoms by up to 0.04 Å, which is averaged out in the structure that is given."]}, "run_times": {"this_property": ["The learned potential PET-OMat, relaxations of a supercell with a vacancy (79 atoms, 4 defect positions): 47 s on 16 vCPUs (AMD EPYC).", "r²SCAN relaxation in a fixed cell, 5 runs (16 k-points, spin-polarised): from 2.0 min to 2.5 min (both of those: 79 atoms, 5 steps) on 16 vCPUs (AMD EPYC), summing to 11 min.", "r²SCAN single point, 6 runs (spin-polarised): from 19 s (40 atoms, 32 k-points) to 81 s (79 atoms, 16 k-points) on 16 vCPUs (AMD EPYC), summing to 6.6 min.", "r²SCAN single point (79 atoms, 5×5×5 k-mesh, spin-polarised): 5.2 min on 32 vCPUs (AMD EPYC).", "Together these used 7.6 vCPU-hours.", "Its runs, timed or not, include those on the perfect crystal, but not any shared ones behind its element's energy."]}}